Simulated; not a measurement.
{"material": "amorphous SiO₂/largely crystalline HfO₂ with an oxide layer of 75% Al and 25% P", "family": "dipole layers between amorphous silica and largely crystalline hafnia", "design": {"dopant": "Al", "codopant": "P", "share": 25}, "added_cations_1e14_per_cm2": {"Al": 5.44, "P": 1.81}, "method": "Learned potentials made this structure. NEP89 quenched the two films, and PET-MAD relaxed them, and then, with every mass set to 25 u, melted the middle of the stack at 5000 K, held it at 3200 K for 4.5 ps, cooled it to 1400 K in 9 ps and then to 100 K, and relaxed it. r²SCAN at 500 eV (PAW, Γ point, dipole correction) then relaxed it for up to 12 steps, towards 0.12 eV/Å. Atoms tagged 0 stayed where the potentials put them, and those tagged 2 moved as one body. The undoped stacks' and crystalline oxides' values were calculated beforehand in the DFT code, with the same PAW files. A threshold shift is the vacuum step of a blank, which is the same stack with a layer of HfO₂, less this stack's. In trials with P alone, no chain of bonds joined the silica to the hafnia in 3 of 16 cells. The shift of such a cell is that of two separate faces with the oxide between them, and not of a bonded gate stack.", "check_against_measurements": "This method missed its check: for six elements, differences between mean shifts were 0.32 V off, where 0.25 was allowed and predicting no change gives 0.44. That supports a large change's direction, and not its size. The other quantities are unchecked. Measured with Al alone, in other stacks: +40 mV for each 10¹⁴/cm² (Suarez-Segovia et al., IEEE Electron Device Letters), and +0.12 V for 0.56 nm of its oxide (Zheng et al., IEEE Transactions on Electron Devices, 2022). No measured shift was compared for P.", "limits": "There is no silicon channel, gate metal or fixed charge, and the layer was put at the interface by hand. The potentials have no explicit long-range electrostatics. PET-MAD's energies favour large dipoles more than r²SCAN's do, so it probably exaggerates differences between layers. The slab's free faces can set its gap. The melt's height is fixed by an assumed volume for each oxide, which the added thickness mostly repeats.", "note": "This is one small glass. Its step scatters from glass to glass by 0.6 to 1.2 V, depending on the layer, so only the mean of many is a prediction. A state's shares are as the DFT code divides it among the atoms, and another division would give other shares.", "zero_of_the_shifts": "The blank only adds HfO₂ to HfO₂, which should shift nothing, yet its vacuum step lies 0.26 ± 0.05 V from that of the stack with no layer, for an unknown cause. So the zero of these shifts is unsure by about that much, and those from the blank were mostly more negative than the measured ones.", "threshold_shift_of_all_cells_V": {"mean": 0.041, "standard_error": 0.094, "cells": 127, "mean_from_the_stack_with_no_layer": 0.302}, "r2SCAN": {"vacuum_step_hafnia_less_silica_eV": -2.534, "slab_gap_eV": 3.681, "highest_filled_state_shares": {"O": 0.95, "Si": 0.04, "Hf": 0.0, "Al": 0.01, "P": 0.0}, "lowest_empty_state_shares": {"O": 0.41, "Si": 0.0, "Hf": 0.59, "Al": 0.0, "P": 0.0}, "threshold_shift_V": 0.679, "largest_force_left_eV_per_angstrom": 0.097, "dopants": {"Al": {"effective_coordination_number": 3.98, "oxygen_bond_angstrom": 1.774, "share_of_its_oxygens_on_Si": 0.5, "share_of_its_oxygens_on_Hf": 0.32}, "P": {"effective_coordination_number": 3.95, "oxygen_bond_angstrom": 1.54, "share_of_its_oxygens_on_Si": 0.12, "share_of_its_oxygens_on_Hf": 0.25}}, "Si_O_Si_bridges": 42, "oxygens_on_one_Si": 12, "O_O_bonds": 0}, "structure_from_the_learned_potentials": {"cell_angstrom": [10.5, 10.5, 29.0], "elements": "O O O O O O O O O O Si O O Si O Si O Si Si Si O O Si O Si Si O O O O O O O O O Si Si Si Si O O O O Si Si Si Si O O O O O O Si O Si Si Si O Si Si O O O Si O O O O O O O Hf O O Hf O O O Hf Hf O Hf O Hf Hf Hf Hf O Hf O O Hf O O O Hf Hf Hf O O O O O O O O O O O O Hf Hf O Hf Hf O O O Hf O O Hf O O O O O Hf O O O O O O Hf O O Hf O O O O Hf O O O O Al Al Al P O O P O Al O Al O O O O O Al O", "tags": "0000001010011001100101110011100000010111111100110101001010111010101111111112112222111122112121221122222111122212112212111111212121221221221122221111111111111111111111", "positions_angstrom": [[5.554, 1.892, 6.34], [6.562, 4.452, 5.832], [10.26, 9.547, 7.778], [0.335, 1.472, 8.897], [4.855, 10.169, 7.705], [3.696, 0.195, 5.364], [7.432, 5.11, 14.764], [0.95, 10.071, 5.451], [1.08, 8.692, 12.513], [6.982, 8.707, 7.806], [5.445, 3.518, 6.635], [3.626, 7.979, 14.202], [4.52, 0.814, 11.407], [2.313, 3.588, 6.268], [0.058, 5.784, 8.043], [3.56, 6.867, 9.66], [1.853, 6.37, 12.852], [0.138, 5.9, 6.429], [1.889, 1.726, 8.5], [5.114, 8.006, 13.616], [4.656, 7.613, 8.61], [2.338, 6.001, 8.98], [1.601, 7.406, 11.648], [8.105, 3.816, 9.67], [2.177, 0.62, 5.824], [10.296, 10.442, 9.106], [7.023, 2.197, 14.094], [1.915, 0.642, 12.076], [9.192, 2.358, 11.425], [8.821, 9.131, 5.747], [3.919, 3.954, 6.177], [5.776, 3.847, 8.225], [0.394, 7.495, 6.079], [2.238, 0.575, 7.433], [6.264, 9.827, 5.565], [5.73, 10.281, 11.492], [7.304, 8.705, 6.192], [5.669, 1.605, 14.769], [0.779, 5.698, 9.475], [8.745, 4.812, 12.209], [8.837, 0.2, 9.782], [6.525, 5.587, 10.353], [2.878, 7.913, 10.727], [3.068, 1.539, 11.35], [7.601, 5.665, 6.275], [6.919, 4.729, 9.029], [8.674, 0.825, 11.294], [5.522, 9.344, 12.809], [7.612, 5.646, 7.897], [4.133, 5.743, 10.654], [9.173, 5.46, 5.828], [9.753, 0.034, 12.237], [2.057, 3.175, 7.816], [10.387, 9.056, 6.235], [0.744, 9.74, 10.197], [5.102, 0.3, 6.221], [5.434, 5.551, 11.585], [5.566, 8.991, 8.571], [0.118, 4.39, 10.247], [0.747, 10.098, 11.79], [9.188, 3.875, 10.881], [7.103, 7.134, 5.738], [5.374, 4.244, 12.482], [1.957, 2.213, 5.402], [8.808, 5.358, 13.725], [1.336, 4.87, 5.918], [5.803, 9.419, 10.109], [5.591, 6.795, 12.647], [2.971, 3.002, 11.953], [0.497, 6.861, 10.581], [2.836, 1.597, 9.752], [7.144, 0.554, 11.698], [5.168, 2.848, 18.08], [10.19, 4.239, 17.779], [8.452, 6.896, 19.844], [1.532, 7.165, 22.103], [6.64, 6.763, 17.764], [10.285, 1.676, 18.127], [8.532, 5.799, 23.579], [10.282, 4.5, 23.208], [5.034, 1.916, 22.106], [5.034, 5.796, 23.575], [10.34, 5.46, 19.466], [8.534, 1.605, 20.002], [1.541, 2.802, 18.013], [8.685, 8.109, 18.216], [6.78, 9.748, 23.205], [6.785, 4.503, 23.206], [8.57, 4.372, 19.764], [6.832, 0.27, 19.535], [6.781, 8.276, 21.813], [1.653, 4.36, 19.409], [1.531, 1.914, 22.107], [1.558, 6.862, 20.008], [1.531, 8.605, 23.628], [8.53, 0.547, 23.583], [4.98, 8.168, 18.275], [10.309, 0.252, 19.518], [10.28, 9.75, 23.206], [3.283, 3.026, 21.822], [10.282, 3.026, 21.82], [8.529, 8.606, 23.625], [5.036, 3.356, 23.633], [5.876, 0.156, 15.403], [1.56, 9.591, 19.829], [5.122, 6.91, 19.923], [4.968, 4.346, 19.529], [5.029, 0.547, 23.578], [10.282, 8.276, 21.816], [3.282, 8.277, 21.816], [3.349, 1.784, 18.007], [8.532, 7.164, 22.101], [3.307, 5.522, 19.51], [10.346, 9.343, 17.946], [5.031, 7.164, 22.101], [3.283, 4.5, 23.208], [1.58, 1.588, 19.926], [1.533, 5.795, 23.576], [6.914, 9.224, 17.492], [6.79, 5.479, 19.445], [10.406, 6.902, 18.105], [4.964, 5.818, 15.987], [1.566, 8.203, 18.417], [3.279, 9.398, 17.942], [8.533, 3.357, 23.633], [8.491, 9.588, 19.628], [10.279, 5.747, 21.621], [6.85, 1.601, 18.07], [8.532, 1.913, 22.108], [5.054, 1.625, 19.921], [1.531, 3.354, 23.636], [3.274, 0.498, 21.622], [6.876, 4.143, 17.898], [3.282, 5.749, 21.622], [10.278, 0.498, 21.623], [3.3, 0.342, 19.482], [5.032, 8.604, 23.629], [6.779, 0.498, 21.622], [8.545, 2.896, 18.317], [5.147, 9.594, 19.633], [1.529, 0.546, 23.58], [6.784, 5.748, 21.618], [6.785, 3.027, 21.819], [3.28, 9.751, 23.206], [5.66, 2.79, 16.037], [4.356, 1.817, 13.935], [10.012, 4.781, 14.585], [6.194, 7.931, 14.992], [10.243, 3.783, 15.971], [6.996, 9.43, 15.685], [2.056, 7.159, 14.389], [3.588, 5.119, 15.916], [8.916, 7.03, 13.722], [8.684, 2.964, 16.215], [9.356, 7.86, 14.981], [8.57, 7.154, 16.171], [6.668, 6.397, 15.915], [3.52, 4.258, 14.687], [7.249, 3.373, 15.331], [3.302, 6.96, 18.138], [8.686, 9.25, 15.005], [0.375, 7.836, 15.11], [2.414, 6.12, 15.81], [1.221, 2.933, 16.122], [4.045, 3.387, 13.233], [3.462, 4.336, 17.295]]}, "structure_after_r2SCAN": {"cell_angstrom": [10.5, 10.5, 29.0], "elements": "O O O O O O O O O O Si O O Si O Si O Si Si Si O O Si O Si Si O O O O O O O O O Si Si Si Si O O O O Si Si Si Si O O O O O O Si O Si Si Si O Si Si O O O Si O O O O O O O Hf O O Hf O O O Hf Hf O Hf O Hf Hf Hf Hf O Hf O O Hf O O O Hf Hf Hf O O O O O O O O O O O O Hf Hf O Hf Hf O O O Hf O O Hf O O O O O Hf O O O O O O Hf O O Hf O O O O Hf O O O O Al Al Al P O O P O Al O Al O O O O O Al O", "tags": "0000001010011001100101110011100000010111111100110101001010111010101111111112112222111122112121221122222111122212112212111111212121221221221122221111111111111111111111", "positions_angstrom": [[5.554, 1.892, 6.34], [6.562, 4.452, 5.832], [10.26, 9.547, 7.778], [0.335, 1.472, 8.897], [4.855, 10.169, 7.705], [3.696, 0.195, 5.364], [8.232, 4.966, 14.622], [0.95, 10.071, 5.451], [1.035, 8.634, 12.457], [6.982, 8.707, 7.806], [5.445, 3.518, 6.635], [4.208, 7.899, 14.283], [4.341, 0.416, 11.461], [2.313, 3.588, 6.268], [0.058, 5.784, 8.043], [3.611, 6.874, 9.662], [2.249, 6.431, 12.76], [0.138, 5.9, 6.429], [1.889, 1.726, 8.5], [5.658, 7.9, 13.611], [4.656, 7.613, 8.61], [2.445, 5.921, 8.992], [1.692, 7.402, 11.605], [8.12, 3.804, 9.646], [2.177, 0.62, 5.824], [10.296, 10.442, 9.106], [7.896, 2.187, 13.81], [1.753, 0.648, 12.099], [9.317, 2.275, 11.274], [8.821, 9.131, 5.747], [3.919, 3.954, 6.177], [5.776, 3.847, 8.225], [0.394, 7.495, 6.079], [2.238, 0.575, 7.433], [6.264, 9.827, 5.565], [5.772, 10.212, 11.467], [7.304, 8.705, 6.192], [6.58, 1.496, 14.446], [0.876, 5.622, 9.422], [9.114, 4.741, 12.048], [8.809, 0.163, 9.727], [6.626, 5.716, 10.258], [2.864, 7.974, 10.612], [3.028, 1.369, 11.38], [7.601, 5.665, 6.275], [6.919, 4.729, 9.029], [8.634, 0.813, 11.216], [5.949, 9.211, 12.742], [7.612, 5.646, 7.897], [4.249, 5.884, 10.764], [9.173, 5.46, 5.828], [9.623, -0.063, 12.193], [2.057, 3.175, 7.816], [10.387, 9.056, 6.235], [0.713, 9.711, 10.193], [5.102, 0.3, 6.221], [5.628, 5.538, 11.518], [5.566, 8.991, 8.571], [0.273, 4.23, 10.064], [0.643, 10.043, 11.781], [9.34, 3.775, 10.709], [7.103, 7.134, 5.738], [5.693, 4.087, 12.137], [1.957, 2.213, 5.402], [9.525, 5.204, 13.51], [1.336, 4.87, 5.918], [5.879, 9.371, 10.095], [5.976, 6.601, 12.714], [3.214, 2.758, 12.111], [0.595, 6.69, 10.632], [2.802, 1.586, 9.794], [7.062, 0.707, 11.566], [6.18, 2.574, 17.787], [11.201, 4.005, 17.391], [9.462, 6.616, 19.481], [2.581, 6.858, 21.744], [7.516, 6.516, 17.465], [11.319, 1.436, 17.776], [9.581, 5.492, 23.219], [11.331, 4.193, 22.848], [6.083, 1.609, 21.746], [6.083, 5.489, 23.216], [11.354, 5.189, 19.099], [9.574, 1.322, 19.639], [2.562, 2.574, 17.613], [9.726, 7.878, 17.905], [7.829, 9.442, 22.846], [7.834, 4.196, 22.846], [9.591, 4.096, 19.408], [7.861, -0.022, 19.16], [7.83, 7.969, 21.454], [2.63, 4.074, 19.103], [2.58, 1.607, 21.748], [2.579, 6.583, 19.649], [2.58, 8.298, 23.269], [9.579, 0.24, 23.223], [5.973, 7.922, 18.003], [11.348, 0.003, 19.162], [11.329, 9.443, 22.846], [4.332, 2.718, 21.462], [11.331, 2.719, 21.46], [9.578, 8.298, 23.266], [6.084, 3.049, 23.273], [6.859, 0.075, 15.119], [2.594, 9.317, 19.483], [6.133, 6.628, 19.613], [5.996, 4.085, 19.185], [6.078, 0.24, 23.218], [11.331, 7.969, 21.456], [4.331, 7.97, 21.456], [4.37, 1.539, 17.659], [9.58, 6.857, 21.741], [4.299, 5.237, 19.157], [11.366, 9.109, 17.615], [6.08, 6.857, 21.742], [4.332, 4.193, 22.848], [2.612, 1.314, 19.568], [2.582, 5.488, 23.217], [7.869, 9.047, 17.269], [7.801, 5.214, 19.09], [11.413, 6.664, 17.77], [5.737, 5.644, 15.727], [2.59, 7.945, 18.065], [4.306, 9.163, 17.605], [9.582, 3.05, 23.273], [9.533, 9.322, 19.321], [11.328, 5.44, 21.261], [7.874, 1.366, 17.734], [9.581, 1.606, 21.748], [6.09, 1.348, 19.57], [2.58, 3.047, 23.276], [4.324, 0.191, 21.262], [7.903, 3.905, 17.508], [4.331, 5.442, 21.262], [11.327, 0.191, 21.263], [4.32, 0.08, 19.125], [6.081, 8.297, 23.27], [7.828, 0.191, 21.262], [9.581, 2.632, 17.967], [6.148, 9.336, 19.36], [2.578, 0.238, 23.22], [7.833, 5.441, 21.259], [7.834, 2.72, 21.459], [4.33, 9.444, 22.847], [6.531, 2.615, 15.762], [5.226, 1.612, 13.667], [10.783, 4.561, 14.241], [6.897, 7.821, 14.864], [11.189, 3.526, 15.566], [7.855, 9.278, 15.456], [2.717, 6.981, 14.309], [4.386, 4.918, 15.699], [9.712, 6.865, 13.517], [9.65, 2.698, 15.882], [10.163, 7.698, 14.754], [9.382, 6.996, 15.934], [7.431, 6.231, 15.659], [4.297, 4.024, 14.515], [8.148, 3.226, 15.176], [4.317, 6.718, 17.836], [9.514, 9.087, 14.766], [1.158, 7.672, 15.012], [3.154, 5.855, 15.642], [2.178, 2.695, 15.736], [4.596, 3.106, 13.04], [4.32, 4.125, 17.076]]}, "run_times": ["melt and quench of 2 cells with the learned potential PET-MAD, 64 runs (166 atoms): 2,057 to 5,194 s each on 4 vCPUs (AMD EPYC, Intel Xeon).", "r²SCAN relaxation, 127 runs (166 atoms): 99 to 726 s each on 16 vCPUs (AMD EPYC, Intel Xeon).", "HSE06 single point, 4 runs (166 atoms): 439 to 823 s each on 16 vCPUs (AMD EPYC, Intel Xeon)."]}